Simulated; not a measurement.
{"film": "amorphous In–Ga–Zn oxide (In:Ga:Zn = 2:3:1)", "defect": "one added H", "method": "Plane-wave PAW DFT in VASP 6.6.1, with the potentials In_d, Ga_d_GW, Zn, O and H, at 450 eV, in a periodic amorphous cell of about 72 metal atoms, made self-consistent at the one k-point (¼, ¼, ¼). Each run begins with a rough one in PBEsol, which in a charged cell gives a BRMIX warning, as it starts from neutral atoms. Every run is a single point at a structure that r²SCAN relaxed in our DFT code, in a cell that a learned potential had quenched. A defect's structure is a minimum from a search about one site. It needn't be the lowest there, nor its charge the stable one. The cell has one defect for about 100 O, and a uniform background cancels any charge. Its O are matched to the perfect film's by the least movement, which also names any vacant site, and a distance from the defect is from the nearest of that site and its H. r²SCAN and LAK are meta-GGAs, and HSE06 is a screened hybrid. A quadrupole coupling, as NMR sees it, is C_Q = eQV_zz/h, where V_zz is the largest principal value in size of the electric field gradient at the nucleus, with the atoms at rest and no spin. η is that tensor's asymmetry, from 0 to 1, and near 1 the sign of C_Q means little. Q is 2.85783 for ²H, −25.58 for ¹⁷O, 772 for ¹¹⁵In, 107 for ⁷¹Ga and 122 for ⁶⁷Zn, in mb (Pyykkö, Mol. Phys. 116, 1328, 2018), the last good to 8%. The cores are frozen, so their polarisation is left out. The atoms described are any H, any hydroxyl's O, the nearest metal to any H on metal and, where electrons are trapped, the nearby metal or pair of metals whose spheres gain most s electrons in r²SCAN. Beside an H, those must also match the metals that hold the electrons in our DFT code. If that leaves no O or no metal, the most changed one is added, which is that within 4 Å whose 1s level the defect moves most, up or down. In, Ga and Zn count as bonded to O within 2.65, 2.35 and 2.5 Å, and to H within 2.45, 2.2 and 2.25, and H to O within 1.3.", "film's_making": "The film is modelled by 8 cubic, periodic and stoichiometric cells of 174 atoms, with no surface and no hydrogen of their own. A learned potential cooled each from a melt, at 10 K/ps from 1,900 to 700 K, at no pressure. r²SCAN relaxed the cells to zero pressure, though a cube keeps a shear stress of about 1 GPa, and aged them: it put a vacancy (neutral, and +2) or a proton at each O, or a hydride beside each metal atom, relaxed, undid that and relaxed again, and kept any form that was over 0.04 eV lower with no O–O or metal–metal bond. A wider search can still find lower ones. A sputtered or ALD film isn't made so, and its structure may differ.", "known_errors": "Against PySCF's r²SCAN with all electrons in 11 small molecules, the gradients at In, Ga and Zn were on average 10 to 12% too small with the usual potentials, and 2 to 4% with semicore ones, which free the next s and p shells. With either they were about 4% too small at O, and 3% too large at H. In four cells of amorphous InGaZnO₄, semicore potentials raised In's by 10%, Ga's by 9% and Zn's by 4%. No value here is corrected for that. In five defects' cells with the usual potentials, a cutoff of 600 eV or four k-points moved an element's in r²SCAN by under 1% on average. No larger cell was tried, and no second code has repeated a film.", "lab_check": "Against seven measured couplings of Zn, Ga and O in crystalline oxides and hydroxides, r²SCAN's median miss was 20%, which misses our bar of 15%, LAK's 20% and HSE06's 18%. r²SCAN's were 20 to 26% too small at three Ga, 43% at the one Zn, and up to 17% too large at three O. With semicore potentials, which we tried afterwards, its median miss was 18%. We found none at In or H, or in a film.", "series": "Quadrupole couplings: added H atoms in amorphous In–Ga–Zn oxide (In:Ga:Zn = 2:3:1)", "cell": {"name": "cell 8, site 119", "atoms_with_no_defect": "In24 Ga36 Zn12 O102", "side_Å": 12.92, "film's_density_g/cm³": 5.81}, "charge": "−1", "hydrogen_is": "a hydroxyl", "atoms_within_4_Å_of_the_defect_or_described_below,_by_their_numbers_in_this_cell,_xyz_in_Å": "H 174: 0.00 0.00 0.00; O 133: -0.06 0.79 0.55; Zn 71: -0.86 2.12 -0.73; In 22: 0.73 -2.15 0.96; In 19: 2.11 0.44 1.28; O 149: -1.71 -1.10 1.56; O 75: 1.20 -1.43 -1.82; Ga 26: -0.92 0.38 2.48; O 97: -0.08 1.30 -2.36; Ga 45: 1.47 0.36 -2.24; In 15: -2.68 -0.85 -0.30; O 132: 2.55 1.00 -0.83; O 126: -2.58 1.09 -1.09; O 95: -1.87 -1.57 -2.15; O 112: 0.81 0.14 3.20; Zn 68: -0.30 -2.69 -2.09; O 108: -1.19 2.24 2.30; In 8: -1.82 0.37 -3.11; O 124: -0.58 -3.59 -0.23; O 119: 0.18 3.73 0.17; O 167: 1.86 2.34 2.29; Ga 48: 0.35 3.32 1.95", "about_this_form": ["A wider search in r²SCAN has since found a lower form at this site and charge.", "Its H is bonded as at charge +1, and metals nearby trap the two further electrons. Except in Ga-rich films with no In, such forms nearly always lie over their site's form at +1 in HSE06, even with the Fermi level at the conduction edge."], "nuclei": [{"nucleus": "²H of atom 174", "is": "a hydroxyl's H", "neighbours_(and_how_many_O_each_metal_has)": "nearest O at 0.967 and 2.56 Å; its O has Zn at 2.01 Å (5 O), Ga at 2.16 Å (5 O), In at 2.31 Å (5 O)", "C_Q_MHz": {"r²SCAN": 0.291, "LAK": 0.29, "HSE06": 0.293}, "η": {"r²SCAN": 0.02, "LAK": 0.02, "HSE06": 0.02}}, {"nucleus": "¹⁷O of atom 133", "is": "a hydroxyl's O", "neighbours_(and_how_many_O_each_metal_has)": "Zn at 2.01 Å (5 O), Ga at 2.16 Å (5 O), In at 2.31 Å (5 O); H at 0.967 Å", "from_the_defect_Å": 0.97, "in_the_perfect_film": "Ga at 2.00 Å (5 O), In at 2.08 Å (6 O), In at 2.09 Å (5 O)", "moved_from_there_Å": 0.97, "in_the_perfect_film_in_r²SCAN": {"C_Q_MHz": 3.46, "η": 0.62}, "C_Q_MHz": {"r²SCAN": -6.71, "LAK": -7.1, "HSE06": -6.68}, "η": {"r²SCAN": 0.29, "LAK": 0.24, "HSE06": 0.28}}, {"nucleus": "¹¹⁵In of atom 22", "is": "a metal with a share of the trapped electrons", "neighbours": "O at 2.16, 2.19 and 2.28 Å; nearest metal In at 2.95 Å", "from_the_defect_Å": 2.47, "in_the_perfect_film": "O at 2.08, 2.15, 2.16, 2.19, 2.39 and 2.47 Å; nearest metal Ga at 3.07 Å", "moved_from_there_Å": 0.37, "s_electrons_gained_in_r²SCAN": 0.26, "in_the_perfect_film_in_r²SCAN": {"C_Q_MHz": -252, "η": 0.6}, "C_Q_MHz": {"r²SCAN": -309, "LAK": -329, "HSE06": -329}, "η": {"r²SCAN": 0.61, "LAK": 0.56, "HSE06": 0.6}}], "other_atoms_within_4_Å": {"columns": "the atom (and its neighbours), its distance from the defect in Å, C_Q in MHz in the perfect film in r²SCAN, the same here in r²SCAN, LAK and HSE06, and η here in r²SCAN", "rows": ["Zn 71 (5 O, was 4 O) 2.40 -19.8 16.2 16.5 16.1 0.65", "In 19 (5 O) 2.50 205 131 132 138 0.59", "O 149 (InGa2, was In2Ga2) 2.56 2.15 3.39 3.27 3.61 0.57", "O 75 (InGaZn, was In2GaZn) 2.61 -3.08 4.57 4.29 4.86 0.75", "Ga 26 (5 O) 2.68 -7.1 19.5 19.9 20.3 0.46", "O 97 (InGaZn) 2.69 3.54 3.40 3.18 3.54 0.73", "Ga 45 (4 O) 2.70 14.0 11.6 11.6 12.1 0.64", "In 15 (5 O) 2.82 167 167 166 175 0.50", "O 132 (InGa2) 2.86 5.58 5.43 5.03 5.71 0.10", "O 126 (In3Zn) 3.01 3.09 -3.42 -3.18 -3.62 0.38", "O 95 (In2Zn2) 3.26 -2.27 -2.06 -2.00 -2.11 0.67", "O 112 (In2Ga2) 3.30 3.54 2.36 2.33 2.49 0.87", "Zn 68 (4 O) 3.42 14.4 -8.9 -9.1 -9.1 0.97", "O 108 (Ga3) 3.42 4.82 6.23 5.89 6.43 0.26", "In 8 (6 O) 3.62 125 103 104 -109 0.97", "O 124 (In2GaZn) 3.64 2.84 -2.61 -2.51 -2.66 0.87", "O 119 (In2GaZn, was InGaZn) 3.74 5.63 -4.25 -3.97 -4.49 0.56", "O 167 (InGa2) 3.76 3.44 3.87 3.72 3.96 0.61", "Ga 48 (4 O, was 5 O) 3.86 -11.7 -9.5 -9.6 -10.0 0.71"]}, "run_times": ["r²SCAN ground state, with core levels and field gradients, in VASP, 2 runs (174 to 175 atoms): 628 to 685 s each on 16 vCPUs (Intel Xeon).", "LAK ground state, with core levels and field gradients, in VASP (175 atoms): 953 s on 16 vCPUs (AMD EPYC).", "HSE06 ground state, with core levels and field gradients, in VASP (175 atoms): 3,623 s on 16 vCPUs (AMD EPYC)."]}